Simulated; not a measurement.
{"formula": "MgCdSeS", "space_group": "P3m1", "property": "refractive index and optical absorption", "method": {"name": "r²SCAN+rVV10 by independent particles, moved to HSE06's gap, without excitons, local fields, phonons or spin–orbit coupling", "program": "dft", "known_error": "In our tests on 54 crystals with direct gaps over 1.2 eV, it missed the refractive index measured below the gap by 3% on average, while Abbe numbers were about a quarter too high, and absorption near the edge was often only half the measured."}, "notes": ["The onsets share the error of HSE06's gap. In our tests on 150 semiconductors to which it gave 1 to 4 eV, HSE06 missed the measured gap by 0.3 eV on average, and was up to about 1 eV too narrow in ionic ones.", "The remaining notes are on the crystal's structure and ground state.", "The gap in r²SCAN+rVV10 is typically 20 to 30% too narrow, by our tests."], "caution": "Some of these results are doubtful; see the notes after them.", "structure": {"cell": {"a": 4.158, "c": 6.79}, "sites": [["Mg", "1a", 0, 0, 0], ["Cd", "1b", "1/3", "2/3", 0.4708], ["Se", "1a", 0, 0, 0.6208], ["S", "1b", "1/3", "2/3", 0.0972]], "relaxed_in": "r²SCAN+rVV10", "starting_structure": "a calculated one from the Open Quantum Materials Database"}, "values": {"refractive_index_at_long_wavelengths": 2.21, "electronic_permittivity": 4.9, "refractive_index_at_589_nm": 2.35, "refractive_index_at_589_nm_by_polarisation": {"across c": 2.35, "along c": 2.34}, "birefringence_at_long_wavelengths": 0.012, "birefringence_at_589_nm": 0.016, "abbe_number": null, "onset_of_direct_absorption_at_1_per_μm_eV": 2.46, "onset_above_band_gap_eV": 0.04, "onset_of_direct_absorption_at_10_per_μm_eV": 3.84, "direct_absorption_at_589_nm_per_μm": 0, "efficiency_of_an_ideal_solar_cell_0.5_μm_thick_by_direct_absorption_percent": 12.6}, "ground_state": {"method": "r²SCAN+rVV10", "program": "dft", "energy_above_hull_meV_per_atom": 64, "magnetic_order": "none"}, "notes_on_the_results": {"notes": ["Every transition is moved up by 0.47 eV, which makes the least direct gap 2.42 eV, as in HSE06. That is also its band gap.", "The transition across r²SCAN+rVV10's least direct gap, at Γ, is allowed: its Kane energy 2|p|²/m is 5.52 eV, as a mean over polarisations (8.3 across c and 0.00 along c). That is summed over the 2 transitions within about 0.03 eV of the lowest.", "Some polarisation reaches 1 per μm at 2.44 eV, and at 2.95 eV all of them do, a spread of 0.51 eV. By axis, it is first reached at 2.44 eV across c and 2.95 eV along c.", "Up to 9 eV, the mean ε₂, smoothed, has peaks of 6.9 at 5.7 eV, 8.9 at 7.0 eV and 7.8 at 8.2 eV.", "The mean index rises by 0.1486 from 656 to 486 nm, for an Abbe number of 9.1, which doesn't count, since the crystal absorbs at or near those wavelengths.", "Sunlight (AM1.5G) offers 7.3 mA/cm² above the band gap of 2.42 eV, of which a film 500 nm thick on a mirror, with no reflection at its front, absorbs 6.5. With only the radiative loss of a perfect absorber with that gap, a film's efficiency would be 12.6%.", "Spin–orbit coupling, which is left out, narrows the least direct gap by 0.13 eV, and may move the onsets by as much."]}, "run_times": {"this_property": ["HSE06 single point (4 atoms, 144 k-points): 12 s on 16 vCPUs (AMD EPYC).", "r²SCAN+rVV10 single point with independent-particle optics, 2 runs (4 atoms, 196 k-points): 11 s (1 k-point for the optics, 8 empty bands) and 86 s (20 empty bands) on 4 vCPUs (AMD EPYC).", "Together these used 9.7 vCPU-minutes."]}}